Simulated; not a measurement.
{"reaction": "[Ce(NO₃)(H₂O)₈]³⁺ ⇌ [Ce(NO₃)(OH)(H₂O)₆]²⁺ + H₂O + H⁺", "what": "Loss of a proton from Ce(IV) with 1 × nitrate, at a net charge of +3", "ligand": {"name": "nitrate", "as_a_neutral_molecule": "HNO₃", "SMILES_without_its_movable_protons,_and_with_its_donors_numbered": "[O-:1][N+]([O-:2])=[O:3]"}, "about": "An equilibrium in water at 25 °C and infinite dilution, of the sort that decides what wet etches, cleans and polishes dissolve and keep in solution. A complex here has one central atom, and is given in its lowest form found, with whatever number of bound waters that has. Ions and ligands are crossed to fill series, so many of these species would really precipitate, polymerise or react further, or form too slowly to be seen, and none of that is considered.", "series": ["Loss of a proton from M(IV) with 1 × nitrate, at a net charge of +3", "Loss of a proton from Ce(IV) with 1 × L, at a net charge of +3", "Loss of a proton from Ce(IV) with n × nitrate, at a net charge of +4 − n", "Loss of a proton from Ce(IV) with 1 × nitrate, at a net charge of q"], "method": {"solvent": "There are two models of the water, both inside a continuum. The fuller one gives each solute 12 explicit outer waters, beyond any that are bound to its centre. The other has no outer waters. The continuum has no hydrogen bonds, and hydrates small or highly charged ions too weakly, so without outer waters a reaction that neutralises charge is often too favourable by many powers of ten.", "structures": "The learned potential OrbMol-v2, with a cheap continuum and corrections from DFT, searched the number of bound waters, the donors, the protons' places, the shape and the conformation. The lowest forms were then relaxed in B3LYP-D4 by PySCF, in C-PCM water with SMD's radii, with def2-SVP on H to F, def2-TZVP on heavier atoms (less the main groups' f functions), and diffuse functions on N, chalcogens and halogens. They were ranked by their free energy in ωB97M-V, the main method, less 8 kJ/mol for each bound water, which is our estimate of its gain from outer waters. The lowest was given outer waters, as were any close second and any likely form with one or two more bound waters, which may last only among outer ones. The lowest of those was then taken, by that method and the potential's vibrations, or by DFT's own where those were in doubt. It's used in every method. The model with no outer waters uses the form from which that cluster was begun, which needn't be its own lowest. Except under its clusters, a species is described below as it is with no outer waters.", "outer_waters": "The learned potential searched about 250 arrangements of the outer waters on that form, and B3LYP-D4 relaxed the whole of the likeliest cluster in which the solute keeps its protons and ligands. Its vibrations are from one-sided differences of DFT's forces, less the potential's estimate of their anharmonic error. A solute X has the chemical potential of X(H₂O)₁₂, less that of (H₂O)₁₂ at a twelfth of the liquid's concentration. One minimum so stands for the liquid's many arrangements. Bound waters may come off as it relaxes, which leaves more than 12 outer ones, and those further ones are subtracted at water's own chemical potential. The solute's conformation isn't searched again among the waters, so it may keep an inner hydrogen bond that they would really open. A free ligand, or an ion with only water's ligands, usually has the mean of two or three independent searches. Any CCSD(T) value with outer waters is ωB97M-V's, plus what CCSD(T) changes in the reaction without them, in which each proton is for this counted as H₃O⁺ less H₂O. There is none if a species has another form among the waters.", "free_energies": "All methods share the terms for nuclear motion: a rigid rotor with B3LYP-D4's unscaled harmonic vibrations, from differences of its forces, with Grimme's free-rotor entropy for modes under about 100 cm⁻¹. Small imaginary wavenumbers, which waters' nearly free turns often give, count as real. The terms include the spin's multiplicity and the symmetry number, which for a complex and its clusters is that of its donors on the nearest ideal polyhedron, halved if it's chiral and its ligand isn't. A linear complex has the whole molecule's, if that is larger. Other forms, conformers and orbital degeneracy aren't counted. Solutes are at 1 mol/L, and water is the pure liquid.", "stand_ins": "So it searched again, with a closed-shell element standing in for the centre, for the forms and outer waters of [Ce(NO₃)(H₂O)₈]³⁺, and for the forms and outer waters of [Ce(NO₃)(OH)(H₂O)₆]²⁺. DFT relaxed both results with the real element, and the second was taken if it was clearly lower or a new form.", "energies": "Final energies are single points by PySCF, in the def2-TZVPD basis with density fitting, in SMD's continuum of water at 25 °C, with SMD18's radii for Br and I and at least 2 Å for each metal. Elements past Kr have def2's scalar-relativistic core potentials, and there is no other relativity, no spin–orbit coupling and no counterpoise correction. The second continuum is C-PCM, with 1.2 times the van der Waals radii (1.32 Å for H, and at least 2.4 Å for metals) and no surface tensions. The values in a vacuum are on the same structures. There most ions with two or more negative charges don't bind their last electrons, which only the basis holds in. Ce has def2-TZVP, with no diffuse functions.", "water": "With outer waters, a water molecule's chemical potential is the step from (H₂O)₁₂ to (H₂O)₁₃, by the means of about 16 searches of each. Without them, it's that of one molecule in the continuum, at 55.34 mol/L.", "protons": "With outer waters, the proton's chemical potential is calculated, as the step from (H₂O)₁₂ to H⁺(H₂O)₁₂. Without them it isn't calculated: its hydration free energy is −1112.5 kJ/mol, which Tissandier and colleagues derived from measurements (as given by Kelly, Cramer and Truhlar, J. Phys. Chem. B 111, 408).", "properties": "Charges, spins and Wiberg's bond orders are of ωB97M-V's orbitals in SMD, in intrinsic atomic orbitals that are built on the free atoms' Hartree–Fock orbitals. The frontier levels are that calculation's too, where the lowest empty one is often a diffuse state, and the dipole is about the centre of mass.", "tests": "Of 464 species that were searched again with twice the starts, 13 came out over 14 kJ/mol lower with outer waters, which is 2.5 powers of ten in a constant, and 13 as much higher. The largest fall was 25 kJ/mol. Of 925 searches of outer waters on ions that had several, 1 ended over 25 kJ/mol above their middle one, or the lower of two. Such a stray is left out, but wouldn't be noticed in a complex with a ligand, which nearly always has only one. In 189 reactions with no outer waters, ωB97M-V/def2-QZVPPD was 2.9 kJ/mol from the main method on average (4.2% of their free energies' mean size). In 189 reactions with no outer waters, ωB97M-V by Psi4 was 0.9 kJ/mol from the main method on average (1.3% of their free energies' mean size).", "runs": "The runs below include those on rival forms, whose warnings needn't apply to the forms that are used."}, "results": [{"model": "with 12 outer waters", "equation": "[Ce(NO₃)(H₂O)₈]³⁺ ⇌ [Ce(NO₃)(OH)(H₂O)₆]²⁺ + H₂O + H⁺", "known_error": "Against 183 pKa values of complexes and oxoacids that were measured, or follow from measured constants, ωB97M-V's values with 12 outer waters were 1.6 powers of ten off on average (26% of their mean size), with a mean error of −0.3. The other methods' average misses were: PBE0-D3(BJ) 2.2, r²SCAN-D4 2.6, CCSD(T) 2.1 (on 81). Between like-charged cases that differ only in the ion or the ligand, the 1548 changes were off by 55% of their measured mean size, and 90% of the 1221 of a power of ten or more had the right sign. Within one oxidation state, the 563 changes were off by 80% of their measured mean size, and 85% of the 362 of a power of ten or more had the right sign. The check of ωB97M-V, whose marks were 2 powers of ten, 50% and 85%, was missed. For the 15 with this case's charges, the mean error was −0.6, with a standard deviation of 1.4. Too few have this ion or this ligand to give an error for those.", "scatter": "Independent searches of one solute's outer waters scatter by about 6 kJ/mol, which here is a standard deviation of about 1.4 in the value.", "pKa": {"ωB97M-V": -3.8, "PBE0-D3(BJ)": -6.3, "r²SCAN-D4": -6.3}, "agreement": "The 3 methods agree in sign, and span 2.5, or 66% of ωB97M-V's value. They share the structures and the model of the water, whose errors aren't in that spread."}, {"model": "with no outer waters", "equation": "[Ce(NO₃)(H₂O)₈]³⁺ ⇌ [Ce(NO₃)(OH)(H₂O)₆]²⁺ + H₂O + H⁺", "known_error": "Against 184 pKa values of complexes and oxoacids that were measured, or follow from measured constants, ωB97M-V's values with no outer waters were 3.7 powers of ten off on average (61% of their mean size), with a mean error of −1.6. The other methods' average misses were: PBE0-D3(BJ) 3.7, r²SCAN-D4 3.6, LC-ωPBE-D3(BJ) 3.8, CCSD(T) 4.3 (on 98). Between like-charged cases that differ only in the ion or the ligand, the 1583 changes were off by 91% of their measured mean size, and 87% of the 1256 of a power of ten or more had the right sign. Within one oxidation state, the 564 changes were off by 118% of their measured mean size, and 85% of the 363 of a power of ten or more had the right sign. The check of ωB97M-V, whose marks were 2 powers of ten, 50% and 85%, was missed. For the 15 with this case's charges, the mean error was −6.8, with a standard deviation of 3.8. Too few have this ion or this ligand to give an error for those.", "pKa": {"ωB97M-V": -13.8, "PBE0-D3(BJ)": -11.5, "r²SCAN-D4": -11.4, "LC-ωPBE-D3(BJ)": -13.2}, "agreement": "The 4 methods agree in sign, and span 2.4, or 17% of ωB97M-V's value. They share the structures and the model of the water, whose errors aren't in that spread.", "in_another_continuum": {"ωB97M-V in C-PCM": -23.1}}], "free_energy's_parts_kJ_per_mol": {"ωB97M-V energy in a vacuum": 199.7, "ωB97M-V SMD solvation": 937.4, "the protons' cited hydration": -1112.5, "B3LYP-D4 nuclear motion, with spin and symmetry": -103.3, "total with no outer waters": -78.7, "ωB97M-V change to the model with outer waters": 57.1, "total with 12 outer waters": -21.6}, "species": [{"species": "[Ce(NO₃)(H₂O)₈]³⁺", "spin": "singlet", "coordination_number": 9, "shape": "tricapped trigonal prismatic", "bonds_to_the_centre": [{"donor": "O of NO₃", "B3LYP-D4_lengths_Å": [2.364], "ωB97M-V_bond_orders": [0.59]}, {"donor": "H₂O", "B3LYP-D4_lengths_Å": [2.42, 2.451, 2.453, 2.455, 2.462, 2.467, 2.468, 2.485], "ωB97M-V_bond_orders": [0.49, 0.45, 0.45, 0.44, 0.43, 0.43, 0.43, 0.41]}], "ωB97M-V_charges_e": {"Ce": 1.53, "NO₃": -0.56, "H₂O, on average": 0.25}, "most_positive_proton": {"on": "O", "ωB97M-V_charge_e": 0.443, "B3LYP-D4_bond_length_Å": 0.972}, "ωB97M-V_levels_eV": {"highest filled": -11.012, "lowest empty": -3.531}, "ωB97M-V_dipole_D": 27.25, "ωB97M-V_SMD_solvation_energy_kJ_per_mol": -1983.7, "B3LYP-D4_zero_point_energy_kJ_per_mol": 558.7, "symmetry_number": 1, "searched": {"relaxations by the learned potential": 704, "constitutions ranked by DFT": 45, "forms that DFT began to relax": 17}, "other_forms": [{"form": "[Ce(NO₃)(H₂O)₇]³⁺", "spin": "singlet", "shape": "capped square antiprismatic", "donors": {"O of NO₃": 2, "H₂O": 7}, "free_energy_above_it_with_no_outer_waters_kJ_per_mol": {"ωB97M-V": -15.6, "PBE0-D3(BJ)": -18.3, "r²SCAN-D4": -16.3, "LC-ωPBE-D3(BJ)": -20.8}}, {"form": "[Ce(NO₃)(H₂O)₆]³⁺", "spin": "singlet", "shape": "dodecahedral", "donors": {"O of NO₃": 2, "H₂O": 6}, "free_energy_above_it_with_no_outer_waters_kJ_per_mol": {"ωB97M-V": -5.1, "PBE0-D3(BJ)": -13.8, "r²SCAN-D4": -3.9, "LC-ωPBE-D3(BJ)": -18.0}}], "B3LYP-D4_harmonic_wavenumbers_cm⁻¹": "37 66 68 81 106 108 117 120 128 130 139 143 156 159 167 171 173 185 188 193 203 210 213 220 231 242 244 257 262 268 274 279 290 316 365 368 375 380 385 395 428 443 532 544 551 562 567 579 620 651 699 750 822 842 1060 1305 1507 1549 1554 1555 1560 1564 1578 1588 1596 3435 3722 3725 3729 3729 3730 3730 3734 3775 3808 3808 3809 3812 3814 3814 3815", "B3LYP-D4_atoms_Å": "Ce 0.000 0.000 0.000; O -1.643 1.384 -0.988; N -1.726 2.175 -2.008; O -0.766 2.909 -2.271; O -2.763 2.170 -2.654; O 2.134 0.111 1.222; O -2.215 -0.100 1.123; O -0.128 1.720 1.742; O -1.392 -1.808 -0.906; O 0.224 -0.075 -2.457; O 1.308 1.857 -0.833; O 1.571 -1.772 -0.692; O -0.060 -1.622 1.839; H 0.728 2.461 -1.356; H 2.815 -0.556 1.032; H 2.093 0.198 2.189; H -2.232 -0.223 2.087; H -2.802 0.651 0.930; H 0.673 2.212 1.991; H -0.578 1.483 2.571; H -2.201 -1.966 -0.391; H -0.970 -2.675 -1.037; H 1.111 0.088 -2.820; H -0.121 -0.862 -2.912; H 1.771 2.397 -0.171; H 1.386 -2.224 -1.533; H 1.737 -2.475 -0.039; H 0.783 -2.028 2.101; H -0.696 -2.351 1.739", "forms_compared_with_outer_waters": {"about": "Each is from its own search, and as DFT left it. Their free energies are by ωB97M-V and B3LYP-D4's vibrations, since the learned potential's were in doubt here.", "forms": [{"form": "[Ce(NO₃)(H₂O)₈]³⁺", "spin": "singlet", "shape": "capped square antiprismatic", "donors": {"O of NO₃": 1, "H₂O": 8}, "free_energy_kJ_per_mol": 0}, {"form": "[Ce(NO₃)(H₂O)₇]³⁺", "spin": "singlet", "shape": "capped square antiprismatic", "donors": {"O of NO₃": 2, "H₂O": 7}, "free_energy_kJ_per_mol": 2}]}, "its_clusters_with_outer_waters": [{"hydrogen_bonds_given_to_the_outer_waters": 14, "hydrogen_bonds_taken_from_them": 3, "ωB97M-V_charge_on_them_e": 0.94, "B3LYP-D4_bonds_to_the_centre_Å": {"O of NO₃": [2.449], "H₂O": [2.376, 2.43, 2.434, 2.449, 2.47, 2.484, 2.486, 2.524]}, "ωB97M-V_chemical_potential_less_that_with_no_outer_waters_kJ_per_mol": -62.3}], "the_first_cluster's_B3LYP-D4_atoms_Å": "Ce 0.000 0.000 0.000; O -1.405 1.830 -0.819; N -1.302 2.758 -1.690; O -0.218 3.356 -1.820; O -2.288 3.046 -2.365; O 2.006 -0.334 1.228; O -2.268 0.152 1.098; O -0.001 1.520 1.947; O -1.715 -1.300 -1.137; O 0.356 0.254 -2.410; O 1.592 1.842 -0.490; O 1.099 -1.964 -0.917; O -0.397 -1.847 1.616; H 1.070 2.552 -0.939; H 2.729 -0.965 0.969; H 2.130 -0.144 2.193; H -2.455 -0.463 1.823; H -2.494 1.055 1.442; H 0.855 2.004 2.078; H -0.156 0.961 2.762; H -2.136 -1.990 -0.562; H -1.444 -1.725 -1.983; H 1.280 0.471 -2.683; H 0.062 -0.511 -2.961; H 1.983 2.244 0.331; H 1.948 -1.836 -1.417; H 1.288 -2.662 -0.246; H 0.355 -2.487 1.638; H -1.207 -2.376 1.380; O -0.719 -1.949 -3.599; H -0.162 -2.729 -3.751; H -1.286 -1.875 -4.383; O -0.335 -0.230 3.948; H -0.450 -0.931 3.273; H 0.625 -0.249 4.146; O 3.515 -1.639 -2.064; H 3.483 -0.702 -2.377; H 3.769 -2.179 -2.828; O 3.948 -2.080 0.593; H 3.998 -1.972 -0.387; H 4.835 -1.897 0.939; O 2.342 2.832 1.889; H 3.116 2.470 2.348; H 2.353 3.813 2.036; O 1.715 -3.550 1.237; H 1.733 -4.519 1.237; H 2.647 -3.244 1.174; O -2.650 -2.994 0.738; H -2.784 -3.946 0.620; H -3.448 -2.646 1.216; O 2.244 5.516 2.208; H 3.057 5.977 1.948; H 2.081 5.803 3.120; O 2.450 0.026 3.884; H 2.778 0.903 4.141; H 3.096 -0.603 4.242; O -2.529 2.706 1.973; H -2.861 2.824 2.876; H -1.558 2.613 2.068; O 3.001 0.943 -2.671; H 2.796 1.434 -1.846; H 3.396 1.579 -3.287; O -4.763 -1.886 2.018; H -4.815 -0.956 1.744; H -4.653 -1.849 2.982"}, {"species": "[Ce(NO₃)(OH)(H₂O)₆]²⁺", "spin": "singlet", "coordination_number": 9, "shape": "distorted capped square antiprismatic", "bonds_to_the_centre": [{"donor": "O of NO₃", "B3LYP-D4_lengths_Å": [2.561, 2.573], "ωB97M-V_bond_orders": [0.35, 0.34]}, {"donor": "OH", "B3LYP-D4_lengths_Å": [2.047], "ωB97M-V_bond_orders": [1.4]}, {"donor": "H₂O", "B3LYP-D4_lengths_Å": [2.485, 2.498, 2.502, 2.524, 2.528, 2.555], "ωB97M-V_bond_orders": [0.39, 0.38, 0.38, 0.36, 0.37, 0.34]}], "ωB97M-V_charges_e": {"Ce": 1.41, "NO₃": -0.57, "H₂O, on average": 0.22, "OH": -0.13}, "most_positive_proton": {"on": "O", "ωB97M-V_charge_e": 0.438, "B3LYP-D4_bond_length_Å": 0.972}, "ωB97M-V_levels_eV": {"highest filled": -11.154, "lowest empty": -2.302}, "ωB97M-V_dipole_D": 20.85, "ωB97M-V_SMD_solvation_energy_kJ_per_mol": -1015.5, "B3LYP-D4_zero_point_energy_kJ_per_mol": 450.2, "symmetry_number": 1, "searched": {"relaxations by the learned potential": 704, "constitutions ranked by DFT": 66, "forms that DFT began to relax": 21}, "other_forms": [{"form": "[Ce(NO₃)(OH)(H₂O)₅]²⁺", "spin": "singlet", "shape": "square antiprismatic", "donors": {"O of NO₃": 2, "H₂O": 5, "OH": 1}, "free_energy_above_it_with_no_outer_waters_kJ_per_mol": {"ωB97M-V": 10.7, "PBE0-D3(BJ)": 3.8, "r²SCAN-D4": 13.0, "LC-ωPBE-D3(BJ)": 2.5}}], "B3LYP-D4_harmonic_wavenumbers_cm⁻¹": "33i 11 37 55 64 71 81 101 104 107 112 125 131 133 138 147 153 160 162 177 182 184 195 209 211 228 234 245 254 272 313 326 344 359 378 379 412 486 507 511 520 532 536 585 720 762 819 1098 1301 1530 1545 1556 1565 1567 1577 1581 3737 3738 3741 3743 3744 3746 3758 3817 3819 3823 3823 3825 3828", "B3LYP-D4_atoms_Å": "Ce 0.000 0.000 0.000; O 1.545 -0.087 -2.041; N 0.870 0.674 -2.800; O -0.159 1.192 -2.275; O 1.191 0.888 -3.954; O -1.233 -1.411 -1.652; O 2.308 -0.092 1.027; O 1.040 -2.314 -0.299; O -1.822 0.932 -0.012; O -1.074 -1.745 1.406; O 0.913 2.349 0.138; O -0.149 0.811 2.363; H 1.541 2.616 -0.554; H 2.532 0.604 1.666; H -1.093 -2.366 -1.540; H -1.450 -2.491 0.908; H 1.855 -2.334 -0.828; H 0.356 0.302 3.018; H -2.340 1.361 -0.715; H -1.787 -1.425 1.983; H 1.254 -2.772 0.530; H 1.345 2.559 0.982; H -2.193 -1.278 -1.703; H 2.558 -0.932 1.448; H -1.051 0.880 2.716", "its_clusters_with_outer_waters": [{"hydrogen_bonds_given_to_the_outer_waters": 11, "hydrogen_bonds_taken_from_them": 4, "ωB97M-V_charge_on_them_e": 0.61, "B3LYP-D4_bonds_to_the_centre_Å": {"O of NO₃": [2.57, 2.655], "OH": [2.142], "H₂O": [2.39, 2.468, 2.474, 2.5, 2.504, 2.545]}, "ωB97M-V_chemical_potential_less_that_with_no_outer_waters_kJ_per_mol": -21.3}], "the_first_cluster's_B3LYP-D4_atoms_Å": "Ce 0.000 0.000 0.000; O 1.150 0.152 -2.293; N 0.237 0.727 -2.953; O -0.780 1.079 -2.297; O 0.340 0.925 -4.155; O -1.091 -1.607 -1.580; O 2.373 0.402 0.826; O 1.447 -1.967 -0.398; O -2.043 0.631 0.133; O -0.699 -1.903 1.462; O 0.536 2.405 -0.128; O -0.092 0.803 2.249; H 1.140 2.667 -0.880; H 2.438 1.195 1.409; H -1.096 -2.528 -1.210; H -0.830 -2.723 0.921; H 2.130 -1.872 -1.117; H 0.526 0.544 2.990; H -2.357 1.316 -0.481; H -1.555 -1.786 1.957; H 1.984 -2.170 0.406; H 1.010 2.693 0.684; H -2.022 -1.380 -1.730; H 2.727 -0.378 1.321; H -1.004 0.910 2.626; O 3.471 -1.708 -2.188; H 4.209 -2.276 -1.919; H 3.763 -0.790 -1.976; O -3.936 -3.950 -0.298; H -4.301 -4.164 -1.170; H -4.033 -2.972 -0.209; O 1.464 0.067 4.282; H 1.368 -0.908 4.177; H 2.403 0.247 4.119; O -2.715 1.066 2.831; H -2.722 1.063 1.849; H -2.946 0.138 3.046; O 3.027 -2.026 1.837; H 2.451 -2.342 2.573; H 3.879 -2.480 1.919; O -1.253 -3.931 -0.241; H -0.808 -4.771 -0.426; H -2.234 -4.096 -0.270; O 1.010 -2.532 3.552; H 0.758 -3.336 4.029; H 0.339 -2.398 2.841; O -4.077 -1.241 0.195; H -4.905 -0.758 0.052; H -3.353 -0.576 0.083; O -3.091 -1.695 2.699; H -3.640 -1.648 1.880; H -3.411 -2.459 3.202; O 2.260 2.996 -2.101; H 2.698 3.852 -1.979; H 2.956 2.320 -1.919; O 3.956 0.914 -1.370; H 3.463 0.747 -0.531; H 4.858 1.147 -1.101; O 2.219 2.830 2.063; H 2.939 3.479 2.020; H 1.863 2.892 2.963"}], "run_times": ["a search by a learned potential (OrbMol-v2, with a cheap continuum), with single points by B3LYP-D4 in C-PCM water in PySCF, 3 runs (3 to 29 atoms): 18 to 744 s each on 8 vCPUs (AMD EPYC, Intel Xeon).", "relaxation of the likeliest forms by B3LYP-D4 in C-PCM water, in PySCF, 6 runs (25 to 29 atoms): 356 to 2,878 s each on 16 vCPUs (AMD EPYC, Intel Xeon).", "a search by a learned potential (OrbMol-v2, with a cheap continuum), with single points and forces by B3LYP-D4 in C-PCM water in PySCF, 4 runs (28 to 31 atoms): 1,069 to 1,504 s each on 8 vCPUs (AMD EPYC, Intel Xeon).", "a search by a learned potential (OrbMol-v2, with a cheap continuum and a closed-shell stand-in for the centre), with single points and forces by B3LYP-D4 in C-PCM water in PySCF, 2 runs (28 to 29 atoms): 1,314 to 1,432 s each on 8 vCPUs (AMD EPYC, Intel Xeon).", "relaxation of the likeliest forms by B3LYP-D4 in C-PCM water, in PySCF (3 atoms): 17 s on 4 vCPUs (AMD EPYC).", "vibrations by B3LYP-D4 in C-PCM water, in PySCF (3 atoms): 5 s on 4 vCPUs (AMD EPYC).", "def2-TZVPD single points in PySCF, in four functionals in SMD water, and in ωB97M-V also in C-PCM and a vacuum, 6 runs (3 to 23 atoms): 11 to 1,444 s each on 4 vCPUs (AMD EPYC, Intel Xeon).", "def2-TZVPD single points in PySCF, in four functionals in SMD water, and in ωB97M-V also in C-PCM and a vacuum, 6 runs (25 to 29 atoms): 788 to 1,293 s each on 8 vCPUs (AMD EPYC, Intel Xeon).", "vibrations by B3LYP-D4 in C-PCM water, in PySCF, 4 runs (22 to 26 atoms): 1,014 to 1,574 s each on 16 vCPUs (AMD EPYC, Intel Xeon).", "vibrations by B3LYP-D4 in C-PCM water, in PySCF (29 atoms): 1,232 s on 32 vCPUs (AMD EPYC).", "a search of outer waters by a learned potential (OrbMol-v2, with a cheap continuum), 3 runs (61 to 65 atoms): 1,013 to 2,064 s each on 32 vCPUs (AMD EPYC, Intel Xeon).", "relaxation with outer waters by B3LYP-D4 in C-PCM water, in PySCF, 6 runs (61 to 65 atoms): 972 to 3,506 s each on 32 vCPUs (AMD EPYC, Intel Xeon).", "a search of outer waters by a learned potential (OrbMol-v2, with a cheap continuum), with a closed-shell stand-in for the centre, 3 runs (61 to 65 atoms): 1,288 to 2,595 s each on 32 vCPUs (AMD EPYC, Intel Xeon).", "def2-TZVPD single points in PySCF, in three functionals in SMD water, 3 runs (61 to 65 atoms): 1,846 to 2,010 s each on 32 vCPUs (AMD EPYC, Intel Xeon).", "vibrations with outer waters by B3LYP-D4 in C-PCM water, in PySCF, 13 runs (61 to 65 atoms): 3,112 to 8,328 s each on 32 vCPUs (AMD EPYC, Intel Xeon).", "relaxation of the likeliest forms by B3LYP-D4 in C-PCM water, in PySCF (22 atoms): 600 s on 8 vCPUs (AMD EPYC)."]}